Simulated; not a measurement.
{"formula": "CuBeGaSe3", "space_group": "Cm", "property": "band gap's change with temperature", "method": {"name": "the non-adiabatic theory of Allen, Heine and Cardona, with r²SCAN's electrons and harmonic phonons from displaced atoms in a supercell, and a learned potential's thermal expansion", "program": "VASP 6.6.1, with our DFT code for the Born charges, the electronic permittivity and the expansion's effect on the gap; UPET 0.3.1 for the learned potentials; phonopy 4.13.0 to test the phonons; and our own scripts for the force constants, the longest polar waves, Fröhlich's estimate and the expansion", "known_error": "In our tests on tetrahedral group IV, III–V and II–VI semiconductors, 12 slopes near 300 K were typically 12% off measurement, mostly too gentle, and 15 zero-point shifts 40% off (most against the values in Miglio et al., arXiv:2011.12765), mostly too large in size, but other crystals may err far more: in LiH the method missed nearly all of the gap's measured fall from 0 to 300 K."}, "notes": ["Each shift, and each change of the cell, is from the static crystal, whose atoms are at rest. A band edge's shift is positive upward in energy. The edges' wave vectors are the ground state's, and a real or warm crystal may order its valleys otherwise. Excitons, spin–orbit coupling and the phonons' anharmonicity are left out.", "The thermal expansion is by the quasi-harmonic approximation to first order, in the learned potential PET-OMAD, on a structure that the potential relaxed and DFT didn't. Its strains are put on the cell that is given, and DFT gives their effect on the gap.", "Such potentials' expansions are typically 10 to 20% off measurement, and sometimes far more, and they often err on which axis expands more.", "The phonons were calculated in one supercell, of 72 atoms and with one wave vector for its electrons, and interpolated to a mesh of 20×20×14, with a correction for longer polar waves.", "The interpolation has the atoms' dipoles but not their quadrupoles, which overstates the piezoelectric coupling to sound, and can steepen the gap's fall by a few hundredths of a meV/K.", "The real gap of some compounds of Cu widens with warming. If this is such a crystal, even the slope's sign may be wrong. After our tests, and with our DFT code, this method gave PbTe +0.03 meV/K in all and −0.08 at a fixed lattice, against a measured +0.3 to +0.5 (quoted in arXiv:1809.02643).", "Fröhlich's binding, αħω, is what the field of the polar phonons alone would give a carrier at its band edge, and is only for comparison. Its mass is the square of the mean of √m over directions and over the edge's bands, a polar phonon's energy from the edge.", "A band edge's k is in the reciprocal vectors of the cell that is given.", "The gap at 300 K is the ground state's gap plus the shift, so it has that gap's error.", "The remaining notes are on the crystal's structure and ground state.", "r²SCAN puts Cu's and Ag's filled d levels too high, so such a compound's gap is typically 0.6 to 1.1 eV too narrow, and can close."], "structure": {"cell": {"a": 12.736, "b": 3.841, "c": 5.482, "beta": 115.42}, "sites": [["Cu", "2a", 0, 0, 0], ["Be", "2a", 0.3395, 0, 0.3417], ["Ga", "2a", 0.6694, 0, 0.6829], ["Se", "2a", 0.1771, 0, 0.4139], ["Se", "2a", 0.4933, 0, 0.7338], ["Se", "2a", 0.8373, 0, 0.1153]], "relaxed_in": "r²SCAN", "starting_structure": "a calculated one, made by putting other elements into a structure from the Materials Project or the Crystallography Open Database and relaxing it with the learned potential PET-OMat"}, "values": {"slope_at_300_K_meV_per_K": -0.39, "zero_point_shift_meV": -91, "shift_at_300_K_meV": -163, "change_from_0_to_300_K_meV": -72, "band_gap_at_300_K_in_r²SCAN_eV": 0.87, "by_vibrations_at_a_fixed_lattice": {"slope_at_300_K_meV_per_K": -0.27, "zero_point_shift_meV": -59, "shift_at_300_K_meV": -114}, "by_thermal_expansion": {"slope_at_300_K_meV_per_K": -0.12, "zero_point_shift_meV": -31, "shift_at_300_K_meV": -48}, "valence_edge_at_a_fixed_lattice": {"at": "the zone-boundary point k = (1, 0, 0)", "slope_at_300_K_meV_per_K": 0.05, "zero_point_shift_meV": 25, "shift_at_300_K_meV": 32}, "conduction_edge_at_a_fixed_lattice": {"at": "Γ", "slope_at_300_K_meV_per_K": -0.22, "zero_point_shift_meV": -34, "shift_at_300_K_meV": -82}, "frohlich_coupling": {"hole": 0.65, "electron": 0.23}, "frohlich_binding_meV": {"hole": 25, "electron": 9}, "frohlich_mass_m_e": {"hole": 1.4, "electron": 0.16}, "mean_electronic_permittivity": 7.7, "mean_static_permittivity": 10.0, "mean_polar_phonon_meV": 38, "mean_phonon_meV": 26, "rms_displacement_along_one_axis_pm": {"Be": {"0 K": 7.0, "300 K": 10.2}, "Cu": {"0 K": 5.1, "300 K": 11.8}, "Ga": {"0 K": 4.3, "300 K": 9.3}, "Se": {"0 K": 4.1, "300 K": 8.7}}, "volume_change_in_a_learned_potential_percent": {"0 K": 0.63, "300 K": 1.08}, "axes_change_at_300_K_in_a_learned_potential_percent": {"a": 0.24, "b": 0.51, "c": 0.26}}, "ground_state": {"method": "r²SCAN", "program": "our DFT code", "energy_above_hull_meV_per_atom": 27, "band_gap_eV": 1.03, "magnetic_order": "none"}, "notes_on_the_results": {"notes": ["A second learned potential, PET-MAD, gives its own expansion, likewise of a structure that it relaxed, which moves the gap by −32 meV at 0 K and −52 meV at 300 K, with a slope of −0.136 meV/K.", "Halving that mesh moves the shifts at 0 and 300 K by 9 and 3 meV, and the slope by 0.03 meV/K.", "In VASP's runs for the vibrations, the gap between the wave vectors of the ground state's edges is 1.03 eV before any shift."]}, "run_times": {"this_property": ["Our DFT code, r²SCAN single point, 8 runs (6 atoms): from 13 s (192 k-points) to 19 s (320 k-points) on 4 vCPUs (AMD EPYC), summing to 2.1 min.", "Our DFT code, r²SCAN DFPT permittivity and Born charges with their ground state (6 atoms, 192 k-points, 1,296-point k-mesh for the density and further k-points of its own for the field's response): 89 s on 16 vCPUs (AMD EPYC).", "The learned potential PET-OMAD, relaxation, and quasi-harmonic phonons in supercells (6-atom unit cell): 2.1 min on 4 vCPUs (AMD EPYC).", "Our DFT code, r²SCAN single point with band energies, 7 runs (6 atoms, bands at 62 k-points): from 11 s (72 k-points) to 18 s (200 k-points) on 4 vCPUs (AMD EPYC), summing to 95 s.", "The learned potential PET-MAD, relaxation, and quasi-harmonic phonons in supercells (6-atom unit cell): 2.5 min on 4 vCPUs (AMD EPYC).", "Our DFT code, r²SCAN single point with band energies, 3 runs (6 atoms, 72 k-points, bands at 11 k-points): 5 to 6 s each on 4 vCPUs (AMD EPYC), summing to 16 s."]}}